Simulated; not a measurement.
{"formula": "LaAlGeO5", "space_group": "C2/c", "property": "orbital make-up of the electronic states", "method": {"name": "r²SCAN, with Löwdin's projections of the states", "program": "our DFT code", "known_error": "In our tests on 61 crystals, our DFT code and VASP agreed within 0.05 eV on a centre and 1 point on a share nine times in ten, but another choice of orbitals often changes a share by 10 to 60% of itself, and typically moves a centre by 0.1 eV, or by 0.3 for an early metal's d and 0.7 for a metal's p."}, "notes": ["Our DFT code projects the states on free atoms' orbitals, made orthogonal by Löwdin's method, and our own script averages over energy, so counts and shares are approximate.", "A shell's centre is the mean energy of the middle 80% of its filled states, over all its element's atoms, and its marks are the means around their 10% and 90% points. Its count includes its share of the bonds, so a formally empty shell has one too.", "What a shell has below the lowest energy that is counted, as in the 2s bands of N, O and F, is left out, so its count can be short.", "Energies are from the valence-band top, and states are counted down to −12 eV, or −17 for Ge 4s. A shell may have gaps between its marks, so its centre is a mean and needn't be a level. Weight in a distant band can pull a mark far out, and the centre too.", "The shares of the highest filled and the lowest empty state are means over any states that are degenerate with them. Those within 0.3 eV can differ, since a flatter band nearby can outweigh that state.", "The d shell of La is wide enough to take in part of the neighbours' states, so its weight in the filled states can be too high.", "The f shell of La is empty in the free atom, so its count is mixed in from other states, and its weight in the filled states depends much on the projection.", "r²SCAN puts the empty f levels of La too low, so their share of the lowest empty states can be too high.", "The remaining notes are on the crystal's structure and ground state.", "The gap in r²SCAN is typically 20 to 30% too narrow, by our tests."], "caution": "Some of these results are doubtful; see the notes after them.", "values": {"filled_shells": {"La 5d": {"electrons_per_atom": 1.1, "centre_eV": -2.94, "lower_mark_eV": -5.4, "upper_mark_eV": -0.9}, "La 4f": {"electrons_per_atom": 0.2, "centre_eV": -1.92, "lower_mark_eV": -4.7, "upper_mark_eV": -0.4}, "Al 3p": {"electrons_per_atom": 0.7, "centre_eV": -3.79, "lower_mark_eV": -5.9, "upper_mark_eV": -1.6}, "Ge 4s": {"electrons_per_atom": 0.5, "centre_eV": -7.47, "lower_mark_eV": -7.9, "upper_mark_eV": -5.5}, "Ge 4p": {"electrons_per_atom": 1.0, "centre_eV": -4.44, "lower_mark_eV": -5.6, "upper_mark_eV": -2.6}, "O 2p": {"electrons_per_atom": 5.0, "centre_eV": -2.54, "lower_mark_eV": -5.5, "upper_mark_eV": -0.6}}, "shares_within_0.3_eV_of_the_valence_band_top_percent": {"O 2p": 93, "La 5d": 2, "La 4f": 1, "Al 3p": 1, "the rest": 2}, "shares_within_0.3_eV_of_the_conduction_band_bottom_percent": {"Ge 4s": 19, "O 2p": 14, "La 4f": 5, "La 5d": 2, "Al 3p": 1, "Ge 4p": 1, "the rest": 59}, "shares_of_the_highest_filled_state_percent": {"O 2p": 95, "La 5d": 2, "La 4f": 1, "the rest": 2}, "shares_of_the_lowest_empty_state_percent": {"Ge 4s": 19, "O 2p": 12, "La 4f": 3, "La 5d": 1, "the rest": 65}}, "structure": {"cell": {"a": 6.677, "b": 8.913, "c": 6.894, "beta": 110.81}, "sites": [["La", "4e", 0, 0.3269, 0.25], ["Al", "4a", 0, 0, 0], ["Ge", "4e", 0, 0.6869, 0.25], ["O", "4e", 0, 0.0649, 0.25], ["O", "8f", 0.1052, 0.1992, 0.602], ["O", "8f", 0.1866, 0.4305, 0.9308]], "relaxed_in": "r²SCAN", "starting_structure": "a calculated one from the Alexandria database"}, "ground_state": {"method": "r²SCAN", "program": "our DFT code", "energy_above_hull_meV_per_atom": 28, "magnetic_order": "none"}, "notes_on_the_results": {"notes": ["The rest of the states lies in shells that aren't named, such as most elements' outer s, or in no orbital, as between the atoms. At the conduction-band bottom it is so large that the named shells are a poor description. Most metals' empty p shells aren't projected on, so their neighbours' counts and shares take in part of that weight."]}, "run_times": {"this_property": ["Our DFT code, r²SCAN single point with density of states (16 atoms, 100 k-points, 1,089-point k-mesh for the density of states): 30 s on 16 vCPUs (AMD EPYC)."]}}